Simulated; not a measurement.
{"series": "Ions by the loss of OMe from Zr(OMe)3X, in the gas", "what_changes": "the ligand X", "about": "These values are gathered from the members' own records, and the series may have further members that aren't given here. A pair of members is compared in the methods that have both. The methods disagree on it if two put it in opposite orders, each by more than any stated margin, and it's otherwise too close to tell if one is within that margin. Signs are counted likewise. A percentage is null where the mean size is within the margin. Agreement between methods doesn't show that they're right.", "quantities": [{"quantity": "the threshold at 0 K of dissociative attachment, with the electron on what is lost, in eV", "methods_and_checks": ["A threshold is the least energy that an electron has to bring for the parts at rest, with no barrier or resonance calculated, and a negative one means that the step gives out energy. Single points in PySCF, in a triple-zeta basis with diffuse functions (quadruple zeta for CCSD(T)), on ωB97X-D3(BJ) structures, with a shared spin–orbit shift and, unless the value is vertical, zero-point energy. A member may never have been made. Each ion has the lowest form that any start reached. Other isomers weren't searched for, and may lie lower. Thresholds of attachment aren't checked against measurements."], "members": [{"member": "e⁻ + Zr(iPr)(OMe)3 → Zr(iPr)(OMe)2 + OCH3⁻ (X = iPr, isopropyl)", "ωB97M-V": 3.58, "PBE0-D3(BJ)": 3.48, "r²SCAN-D4": 3.4, "B2GP-PLYP-D3(BJ)": 3.67}, {"member": "e⁻ + Zr(tBu)(OMe)3 → Zr(tBu)(OMe)2 + OCH3⁻ (X = tBu, tert-butyl)", "ωB97M-V": 3.58, "PBE0-D3(BJ)": 3.47, "r²SCAN-D4": 3.4, "B2GP-PLYP-D3(BJ)": 3.67}, {"member": "e⁻ + Zr(CF3)(OMe)3 → Zr(CF3)(OMe)2 + OCH3⁻ (X = CF3, trifluoromethyl)", "note": "Zr(CF3)(OMe)2 has 1 further Zr–F contact at a bonding distance (2.29 Å).", "ωB97M-V": 3.41, "PBE0-D3(BJ)": 3.41, "r²SCAN-D4": 3.3, "B2GP-PLYP-D3(BJ)": 3.55}, {"member": "e⁻ + Zr(vinyl)(OMe)3 → Zr(vinyl)(OMe)2 + OCH3⁻ (X = vinyl, vinyl)", "note": "Zr(vinyl)(OMe)2 has 1 further Zr–C contact at a bonding distance (2.56 Å) and 1 further Zr–H contact at a bonding distance (2.29 Å).", "ωB97M-V": 3.43, "PBE0-D3(BJ)": 3.35, "r²SCAN-D4": 3.28, "B2GP-PLYP-D3(BJ)": 3.53}, {"member": "e⁻ + ZrPh(OMe)3 → ZrPh(OMe)2 + OCH3⁻ (X = Ph)", "ωB97M-V": 3.58, "PBE0-D3(BJ)": 3.49, "r²SCAN-D4": 3.45, "B2GP-PLYP-D3(BJ)": 3.66}, {"member": "e⁻ + Zr(SiH3)(OMe)3 → Zr(SiH3)(OMe)2 + OCH3⁻ (X = SiH3, silyl)", "ωB97M-V": 3.64, "PBE0-D3(BJ)": 3.58, "r²SCAN-D4": 3.54, "B2GP-PLYP-D3(BJ)": 3.75}, {"member": "e⁻ + Zr(SiMe3)(OMe)3 → Zr(SiMe3)(OMe)2 + OCH3⁻ (X = SiMe3, trimethylsilyl)", "ωB97M-V": 3.7, "PBE0-D3(BJ)": 3.64, "r²SCAN-D4": 3.6, "B2GP-PLYP-D3(BJ)": 3.82}, {"member": "e⁻ + ZrCl(OMe)3 → ZrCl(OMe)2 + OCH3⁻ (X = Cl)", "ωB97M-V": 3.38, "PBE0-D3(BJ)": 3.32, "r²SCAN-D4": 3.28, "B2GP-PLYP-D3(BJ)": 3.47}, {"member": "e⁻ + Zr(NCO)(OMe)3 → Zr(NCO)(OMe)2 + OCH3⁻ (X = NCO, isocyanato)", "ωB97M-V": 3.42, "PBE0-D3(BJ)": 3.35, "r²SCAN-D4": 3.3, "B2GP-PLYP-D3(BJ)": 3.5}, {"member": "e⁻ + Zr(NHMe)(OMe)3 → Zr(NHMe)(OMe)2 + OCH3⁻ (X = NHMe, methylamido)", "ωB97M-V": 3.35, "PBE0-D3(BJ)": 3.25, "r²SCAN-D4": 3.2, "B2GP-PLYP-D3(BJ)": 3.41}, {"member": "e⁻ + Zr(NHtBu)(OMe)3 → Zr(NHtBu)(OMe)2 + OCH3⁻ (X = NHtBu, tert-butylamido)", "ωB97M-V": 3.38, "PBE0-D3(BJ)": 3.28, "r²SCAN-D4": 3.22, "B2GP-PLYP-D3(BJ)": 3.44}, {"member": "e⁻ + Zr(OMe)4 → Zr(OMe)3 + OCH3⁻ (X = OMe, methoxo)", "ωB97M-V": 3.35, "PBE0-D3(BJ)": 3.27, "r²SCAN-D4": 3.21, "B2GP-PLYP-D3(BJ)": 3.42, "CCSD(T)": 3.39}, {"member": "e⁻ + Zr(OMe)3(OSiMe3) → Zr(OMe)2(OSiMe3) + OCH3⁻ (X = OSiMe3, trimethylsiloxo)", "ωB97M-V": 3.4, "PBE0-D3(BJ)": 3.32, "r²SCAN-D4": 3.26, "B2GP-PLYP-D3(BJ)": 3.46}, {"member": "e⁻ + Zr(OMe)3(SMe) → Zr(OMe)2(SMe) + OCH3⁻ (X = SMe, methanethiolato)", "ωB97M-V": 3.42, "PBE0-D3(BJ)": 3.34, "r²SCAN-D4": 3.3, "B2GP-PLYP-D3(BJ)": 3.51}], "agreement": {"margin": 0.05, "all methods": {"on_each_member's_sign": {"agree": 14, "disagree": 0}, "on_each_pair's_order": {"agree": 60, "disagree": 0, "too_close_to_tell": 31}}, "PBE0-D3(BJ) against ωB97M-V": {"on_each_member's_sign": {"agree": 14, "disagree": 0}, "on_each_pair's_order": {"agree": 60, "disagree": 0, "too_close_to_tell": 31}, "mean_difference": -0.0764, "mean_absolute_difference_as_percent_of_the_mean_size": 2.2, "mean_absolute_difference_in_changes_between_members_as_percent_of_their_mean_size": 21.9}, "r²SCAN-D4 against ωB97M-V": {"on_each_member's_sign": {"agree": 14, "disagree": 0}, "on_each_pair's_order": {"agree": 60, "disagree": 0, "too_close_to_tell": 31}, "mean_difference": -0.134, "mean_absolute_difference_as_percent_of_the_mean_size": 3.9, "mean_absolute_difference_in_changes_between_members_as_percent_of_their_mean_size": 24.9}, "B2GP-PLYP-D3(BJ) against ωB97M-V": {"on_each_member's_sign": {"agree": 14, "disagree": 0}, "on_each_pair's_order": {"agree": 60, "disagree": 0, "too_close_to_tell": 31}, "mean_difference": 0.0886, "mean_absolute_difference_as_percent_of_the_mean_size": 2.6, "mean_absolute_difference_in_changes_between_members_as_percent_of_their_mean_size": 20.5}}}, {"quantity": "the threshold at 0 K of dissociative ionisation, in eV", "methods_and_checks": ["A threshold is the least energy that an electron has to bring for the parts at rest, with no barrier or resonance calculated, and a negative one means that the step gives out energy. Single points in PySCF, in a triple-zeta basis with diffuse functions (quadruple zeta for CCSD(T)), on ωB97X-D3(BJ) structures, with a shared spin–orbit shift and, unless the value is vertical, zero-point energy. A member may never have been made. Each ion has the lowest form that any start reached. Other isomers weren't searched for, and may lie lower. The check that follows covers only the members that are marked as within it. On 16 measured thresholds of dissociative ionisation (of halomethanes, three hydrides and three carbonyls), ωB97M-V is off by a mean of 0.25 eV (2.1%), which passes the limit of 3% that was set beforehand, as do its trends."], "members": [{"member": "e⁻ + Zr(iPr)(OMe)3 → Zr(iPr)(OMe)2⁺ + OCH3 + 2 e⁻ (X = iPr, isopropyl)", "ωB97M-V": 10.47, "PBE0-D3(BJ)": 10.3, "r²SCAN-D4": 10.23, "B2GP-PLYP-D3(BJ)": 10.54}, {"member": "e⁻ + Zr(tBu)(OMe)3 → Zr(tBu)(OMe)2⁺ + OCH3 + 2 e⁻ (X = tBu, tert-butyl)", "ωB97M-V": 10.44, "PBE0-D3(BJ)": 10.25, "r²SCAN-D4": 10.2, "B2GP-PLYP-D3(BJ)": 10.5}, {"member": "e⁻ + Zr(CF3)(OMe)3 → Zr(CF3)(OMe)2⁺ (rearranged) + OCH3 + 2 e⁻ (X = CF3, trifluoromethyl)", "note": "Zr(CF3)(OMe)2⁺ has 1 stretched or broken C–F bond (3.51 Å). So this value isn't comparable with an intact ion's.", "ωB97M-V": 10.0, "PBE0-D3(BJ)": 10.0, "r²SCAN-D4": 9.91, "B2GP-PLYP-D3(BJ)": 10.05}, {"member": "e⁻ + Zr(vinyl)(OMe)3 → Zr(vinyl)(OMe)2⁺ + OCH3 + 2 e⁻ (X = vinyl, vinyl)", "ωB97M-V": 10.62, "PBE0-D3(BJ)": 10.46, "r²SCAN-D4": 10.41, "B2GP-PLYP-D3(BJ)": 10.7}, {"member": "e⁻ + ZrPh(OMe)3 → ZrPh(OMe)2⁺ (rearranged) + OCH3 + 2 e⁻ (X = Ph)", "note": "ZrPh(OMe)2⁺ has 1 new Zr–C contact at a bonding distance (2.51 Å) and 1 new Zr–H contact at a bonding distance (2.28 Å). So this value isn't comparable with an intact ion's.", "ωB97M-V": 10.63, "PBE0-D3(BJ)": 10.45, "r²SCAN-D4": 10.38, "B2GP-PLYP-D3(BJ)": 10.69}, {"member": "e⁻ + Zr(SiH3)(OMe)3 → Zr(SiH3)(OMe)2⁺ + OCH3 + 2 e⁻ (X = SiH3, silyl)", "ωB97M-V": 11.23, "PBE0-D3(BJ)": 11.03, "r²SCAN-D4": 10.98, "B2GP-PLYP-D3(BJ)": 11.27}, {"member": "e⁻ + Zr(SiMe3)(OMe)3 → Zr(SiMe3)(OMe)2⁺ (rearranged) + OCH3 + 2 e⁻ (X = SiMe3, trimethylsilyl)", "note": "Zr(SiMe3)(OMe)2⁺ has 1 new Zr–C contact at a bonding distance (2.37 Å). So this value isn't comparable with an intact ion's.", "ωB97M-V": 10.47, "PBE0-D3(BJ)": 10.3, "r²SCAN-D4": 10.24, "B2GP-PLYP-D3(BJ)": 10.53}, {"member": "e⁻ + ZrCl(OMe)3 → ZrCl(OMe)2⁺ + OCH3 + 2 e⁻ (X = Cl)", "ωB97M-V": 11.33, "PBE0-D3(BJ)": 11.15, "r²SCAN-D4": 11.1, "B2GP-PLYP-D3(BJ)": 11.39}, {"member": "e⁻ + Zr(NCO)(OMe)3 → Zr(NCO)(OMe)2⁺ + OCH3 + 2 e⁻ (X = NCO, isocyanato)", "ωB97M-V": 11.25, "PBE0-D3(BJ)": 11.07, "r²SCAN-D4": 11.01, "B2GP-PLYP-D3(BJ)": 11.32}, {"member": "e⁻ + Zr(NHtBu)(OMe)3 → Zr(NHtBu)(OMe)2⁺ (rearranged) + OCH3 + 2 e⁻ (X = NHtBu, tert-butylamido)", "note": "Zr(NHtBu)(OMe)2⁺ has 1 new Zr–C contact at a bonding distance (2.61 Å). So this value isn't comparable with an intact ion's.", "ωB97M-V": 10.38, "PBE0-D3(BJ)": 10.18, "r²SCAN-D4": 10.15, "B2GP-PLYP-D3(BJ)": 10.41}, {"member": "e⁻ + Zr(OMe)4 → Zr(OMe)3⁺ + OCH3 + 2 e⁻ (X = OMe, methoxo)", "ωB97M-V": 10.69, "PBE0-D3(BJ)": 10.52, "r²SCAN-D4": 10.47, "B2GP-PLYP-D3(BJ)": 10.73, "CCSD(T)": 10.82}, {"member": "e⁻ + Zr(OMe)3(OSiMe3) → Zr(OMe)2(OSiMe3)⁺ (rearranged) + OCH3 + 2 e⁻ (X = OSiMe3, trimethylsiloxo)", "note": "Zr(OMe)2(OSiMe3)⁺ has 1 new Zr–C contact at a bonding distance (2.42 Å) and 1 new Zr–Si contact at a bonding distance (2.80 Å). So this value isn't comparable with an intact ion's.", "ωB97M-V": 10.51, "PBE0-D3(BJ)": 10.31, "r²SCAN-D4": 10.29, "B2GP-PLYP-D3(BJ)": 10.54}, {"member": "e⁻ + Zr(OMe)3(SMe) → Zr(OMe)2(SMe)⁺ + OCH3 + 2 e⁻ (X = SMe, methanethiolato)", "ωB97M-V": 10.91, "PBE0-D3(BJ)": 10.71, "r²SCAN-D4": 10.66, "B2GP-PLYP-D3(BJ)": 10.95}], "agreement": {"margin": 0.05, "all methods": {"on_each_member's_sign": {"agree": 13, "disagree": 0}, "on_each_pair's_order": {"agree": 67, "disagree": 0, "too_close_to_tell": 11}}, "PBE0-D3(BJ) against ωB97M-V": {"on_each_member's_sign": {"agree": 13, "disagree": 0}, "on_each_pair's_order": {"agree": 71, "disagree": 0, "too_close_to_tell": 7}, "mean_difference": -0.169, "mean_absolute_difference_as_percent_of_the_mean_size": 1.6, "mean_absolute_difference_in_changes_between_members_as_percent_of_their_mean_size": 9.5}, "r²SCAN-D4 against ωB97M-V": {"on_each_member's_sign": {"agree": 13, "disagree": 0}, "on_each_pair's_order": {"agree": 70, "disagree": 0, "too_close_to_tell": 8}, "mean_difference": -0.223, "mean_absolute_difference_as_percent_of_the_mean_size": 2.1, "mean_absolute_difference_in_changes_between_members_as_percent_of_their_mean_size": 7.9}, "B2GP-PLYP-D3(BJ) against ωB97M-V": {"on_each_member's_sign": {"agree": 13, "disagree": 0}, "on_each_pair's_order": {"agree": 68, "disagree": 0, "too_close_to_tell": 10}, "mean_difference": 0.0531, "mean_absolute_difference_as_percent_of_the_mean_size": 0.5, "mean_absolute_difference_in_changes_between_members_as_percent_of_their_mean_size": 4.2}}}, {"quantity": "the threshold at 0 K of dissociative attachment, with the electron on what remains, in eV", "methods_and_checks": ["A threshold is the least energy that an electron has to bring for the parts at rest, with no barrier or resonance calculated, and a negative one means that the step gives out energy. Single points in PySCF, in a triple-zeta basis with diffuse functions (quadruple zeta for CCSD(T)), on ωB97X-D3(BJ) structures, with a shared spin–orbit shift and, unless the value is vertical, zero-point energy. A member may never have been made. Each ion has the lowest form that any start reached. Other isomers weren't searched for, and may lie lower. Thresholds of attachment aren't checked against measurements."], "members": [{"member": "e⁻ + Zr(iPr)(OMe)3 → Zr(iPr)(OMe)2⁻ + OCH3 (X = iPr, isopropyl)", "ωB97M-V": 4.77, "PBE0-D3(BJ)": 4.65, "r²SCAN-D4": 4.64, "B2GP-PLYP-D3(BJ)": 4.83}, {"member": "e⁻ + Zr(tBu)(OMe)3 → Zr(tBu)(OMe)2⁻ + OCH3 (X = tBu, tert-butyl)", "ωB97M-V": 4.8, "PBE0-D3(BJ)": 4.7, "r²SCAN-D4": 4.69, "B2GP-PLYP-D3(BJ)": 4.87}, {"member": "e⁻ + Zr(CF3)(OMe)3 → Zr(CF3)(OMe)2⁻ (rearranged) + OCH3 (X = CF3, trifluoromethyl)", "note": "Zr(CF3)(OMe)2⁻ has 1 stretched or broken C–F bond (3.35 Å). So this value isn't comparable with an intact ion's.", "ωB97M-V": 1.9, "PBE0-D3(BJ)": 1.82, "r²SCAN-D4": 1.71, "B2GP-PLYP-D3(BJ)": 1.95}, {"member": "e⁻ + Zr(vinyl)(OMe)3 → Zr(vinyl)(OMe)2⁻ (rearranged) + OCH3 (X = vinyl, vinyl)", "note": "Zr(vinyl)(OMe)2⁻ has 1 stretched or broken Zr–H bond (3.15 Å). So this value isn't comparable with an intact ion's. The methods disagree on the form of Zr(vinyl)(OMe)2⁻: another is lower in r²SCAN-D4, by up to 0.10 eV. The methods disagree on the spin of Zr(vinyl)(OMe)2⁻: the triplet is lower in r²SCAN-D4, by up to 0.05 eV. The relaxed Zr(vinyl)(OMe)2⁻ is taken as the singlet in every method.", "ωB97M-V": 4.72, "PBE0-D3(BJ)": 4.62, "r²SCAN-D4": 4.62, "B2GP-PLYP-D3(BJ)": 4.79}, {"member": "e⁻ + ZrPh(OMe)3 → ZrPh(OMe)2⁻ + OCH3 (X = Ph)", "note": "The methods disagree on the spin of ZrPh(OMe)2⁻: the triplet is lower in r²SCAN-D4, by up to 0.02 eV. The relaxed ZrPh(OMe)2⁻ is taken as the singlet in every method.", "ωB97M-V": 4.62, "PBE0-D3(BJ)": 4.49, "r²SCAN-D4": 4.4, "B2GP-PLYP-D3(BJ)": 4.71}, {"member": "e⁻ + Zr(SiH3)(OMe)3 → Zr(SiH3)(OMe)2⁻ + OCH3 (X = SiH3, silyl)", "note": "The singlet of Zr(SiH3)(OMe)2⁻ lies too close to its triplet to be sure of its spin.", "ωB97M-V": 4.46, "PBE0-D3(BJ)": 4.24, "r²SCAN-D4": 4.19, "B2GP-PLYP-D3(BJ)": 4.71}, {"member": "e⁻ + Zr(SiMe3)(OMe)3 → Zr(SiMe3)(OMe)2⁻ + OCH3 (X = SiMe3, trimethylsilyl)", "note": "The methods disagree on the spin of Zr(SiMe3)(OMe)2⁻: the singlet is lower in B2GP-PLYP-D3(BJ), by up to 0.03 eV. The relaxed Zr(SiMe3)(OMe)2⁻ is taken as the triplet in every method.", "ωB97M-V": 4.66, "PBE0-D3(BJ)": 4.47, "r²SCAN-D4": 4.41, "B2GP-PLYP-D3(BJ)": 4.9}, {"member": "e⁻ + ZrCl(OMe)3 → ZrCl(OMe)2⁻ + OCH3 (X = Cl)", "ωB97M-V": 4.28, "PBE0-D3(BJ)": 4.23, "r²SCAN-D4": 4.25, "B2GP-PLYP-D3(BJ)": 4.39}, {"member": "e⁻ + Zr(NCO)(OMe)3 → Zr(NCO)(OMe)2⁻ + OCH3 (X = NCO, isocyanato)", "ωB97M-V": 4.23, "PBE0-D3(BJ)": 4.18, "r²SCAN-D4": 4.2, "B2GP-PLYP-D3(BJ)": 4.34}, {"member": "e⁻ + Zr(NHtBu)(OMe)3 → Zr(NHtBu)(OMe)2⁻ + OCH3 (X = NHtBu, tert-butylamido)", "ωB97M-V": 4.63, "PBE0-D3(BJ)": 4.49, "r²SCAN-D4": 4.46, "B2GP-PLYP-D3(BJ)": 4.66}, {"member": "e⁻ + Zr(OMe)4 → Zr(OMe)3⁻ + OCH3 (X = OMe, methoxo)", "ωB97M-V": 4.56, "PBE0-D3(BJ)": 4.44, "r²SCAN-D4": 4.43, "B2GP-PLYP-D3(BJ)": 4.61, "CCSD(T)": 4.53}, {"member": "e⁻ + Zr(OMe)3(OSiMe3) → Zr(OMe)2(OSiMe3)⁻ + OCH3 (X = OSiMe3, trimethylsiloxo)", "ωB97M-V": 4.48, "PBE0-D3(BJ)": 4.4, "r²SCAN-D4": 4.38, "B2GP-PLYP-D3(BJ)": 4.56}, {"member": "e⁻ + Zr(OMe)3(SMe) → Zr(OMe)2(SMe)⁻ + OCH3 (X = SMe, methanethiolato)", "ωB97M-V": 4.48, "PBE0-D3(BJ)": 4.4, "r²SCAN-D4": 4.42, "B2GP-PLYP-D3(BJ)": 4.58}], "agreement": {"margin": 0.05, "all methods": {"on_each_member's_sign": {"agree": 13, "disagree": 0}, "on_each_pair's_order": {"agree": 51, "disagree": 6, "too_close_to_tell": 21}}, "PBE0-D3(BJ) against ωB97M-V": {"on_each_member's_sign": {"agree": 13, "disagree": 0}, "on_each_pair's_order": {"agree": 63, "disagree": 0, "too_close_to_tell": 15}, "mean_difference": -0.112, "mean_absolute_difference_as_percent_of_the_mean_size": 2.6, "mean_absolute_difference_in_changes_between_members_as_percent_of_their_mean_size": 9.7}, "r²SCAN-D4 against ωB97M-V": {"on_each_member's_sign": {"agree": 13, "disagree": 0}, "on_each_pair's_order": {"agree": 57, "disagree": 1, "too_close_to_tell": 20}, "mean_difference": -0.138, "mean_absolute_difference_as_percent_of_the_mean_size": 3.2, "mean_absolute_difference_in_changes_between_members_as_percent_of_their_mean_size": 15.8}, "B2GP-PLYP-D3(BJ) against ωB97M-V": {"on_each_member's_sign": {"agree": 13, "disagree": 0}, "on_each_pair's_order": {"agree": 60, "disagree": 3, "too_close_to_tell": 15}, "mean_difference": 0.101, "mean_absolute_difference_as_percent_of_the_mean_size": 2.3, "mean_absolute_difference_in_changes_between_members_as_percent_of_their_mean_size": 12.0}}}]}